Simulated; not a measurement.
{"formula": "Ca2Au", "space_group": "Pnma", "property": "optical response and colour of a metal", "method": {"name": "r²SCAN", "program": "dft", "known_error": "In our tests on 21 metals, its reflectance near 633 nm missed the measured one by 4 percentage points in the median, but by 19 to 28 in copper, TiN and AuAl₂, and in an earlier test by 38 in VN."}, "notes": ["The spectrum is that of independent particles, without local fields or spin–orbit coupling. The free electrons' damping isn't calculated, but taken as 0.1 eV. The transitions between bands are smeared by 0.1 eV, and their lifetimes, which would smooth peaks and dips, are left out.", "A reflectance is a flat surface's at normal incidence, and the colour is that of its mirror reflection in daylight. They and ε are means over polarisations. The film is free-standing and has that mean ε, and the sunlight is AM1.5G. The sphere is far smaller than the wavelength, and a value for a range is a mean over photon energy.", "r²SCAN puts the filled d bands of Au too high, so any transitions from them begin too low, in a true metal by some tenths of an eV.", "The lowest plasmon is taken as the first energy at which ε₁ rises through zero with an ε₂ under 2, or under 5 if that zero is sharp. The strongest peak of energy loss can lie far higher."], "caution": "The crystal's structure or ground state is in some doubt; see the notes after the results.", "structure": {"cell": {"a": 7.886, "b": 4.653, "c": 9.364}, "sites": [["Ca", "4c", 0.0235, 0.25, 0.1663], ["Ca", "4c", 0.1458, 0.25, 0.5708], ["Au", "4c", 0.2544, 0.25, 0.8818]], "relaxed_in": "r²SCAN", "starting_structure": "a calculated one from the Alexandria database"}, "values": {"unscreened_plasma_energy_of_free_electrons_eV": 3.14, "least_unscreened_plasma_energy_over_polarisations_eV": 2.85, "polarisation_of_plasmon_and_onset": "along b", "lowest_plasmon_eV": 3.53, "interband_onset_eV": null, "width_of_clear_window_above_plasmon_eV": 0.0, "reflectance_percent": {"450 nm": 67, "550 nm": 70, "633 nm": 67, "650 nm": 67}, "permittivity_at_633_nm": {"ε1": -11, "ε2": 13}, "interband_ε2": {"0.5 eV": 64, "0.75 eV": 37, "1 eV": 26, "1.25 eV": 24, "1.5 eV": 22, "2 eV": 12, "3 eV": 2.4, "5 eV": 5.2}, "plasmonic_quality_−ε1/ε2_at_633_nm": 0.84, "colour_CIELAB": {"L*": 87, "a*": -2, "b*": 2, "C*": 3}, "sunlight_absorbed_by_an_opaque_piece_percent": 34, "daylight_through_a_10_nm_film_percent": 42, "width_of_hyperbolic_range_eV": 0.0, "absorption_of_a_small_sphere_in_water_um2_per_um3": {"400 to 700 nm": 52, "700 to 1350 nm": 6.1}, "mean_interband_ε2_from_800_to_2500_nm": 31}, "ground_state": {"method": "r²SCAN", "program": "dft", "energy_above_hull_meV_per_atom": 5, "magnetic_order": "none"}, "notes_on_the_results": {"notes": ["The free electrons' plasma energy is 3.14 eV (2.9 along a, 3.4 along b and 3.1 along c). The plasmon is given for light polarised along b, where the crystal conducts best. With the transitions between bands, the lowest plasmon lies at 3.53 eV, where that polarisation's ε₁ rises through zero and ε₂, with the free electrons' part, is 1.4. By axis, the lowest plasmons are: 3.74 eV along a, 3.53 eV along b and 3.68 eV along c.", "Up to 8 eV, the mean ε₂ of the transitions between bands has a local peak of 5.5 at 5.2 eV. For light polarised along b, the ε₂ of the transitions between bands is already over 1 at 0.3 eV, the lowest energy that is looked at, so no onset is given. It is over 1 at the plasmon, so no clear window, in which it would stay under 1, opens there.", "At 633 nm, depending on the polarisation, it reflects 67% along a, 68% along b and 66% along c, a contrast of 2 points.", "Between 0.5 and 5 eV, a small sphere of it in water absorbs with its most prominent peak at 3.00 eV, where its cross-section for each volume is 131 μm² per μm³ and ε is −2.8 + 1.8i for the polarisation that absorbs most. The sphere's plasmon needs ε₁ near −3.5 and a small ε₂.", "From 5.58 eV to 6.22 eV, ε₁ is negative for one polarisation and positive for another, and that is the widest of several such stretches. But to count as hyperbolic it has to be larger in size than ε₂ in both, and no such range is 0.05 eV wide. Within that stretch it comes nearest at 5.80 eV, where ε is −0.15 + 4.2i along a, 0.71 + 4.2i along b and −1.0 + 4.7i along c.", "The remaining notes are on the crystal's structure and ground state.", "Learned potentials relaxed some other structures of this formula and put them higher, and DFT didn't calculate them, so one may still be lower."]}, "run_times": {"this_property": ["r²SCAN single point with independent-particle optics (12 atoms, 168 k-points, 84-point k-mesh for the optics, 214 bands, k·p interpolation between the k-points): 2.9 min on 4 vCPUs (AMD EPYC)."]}}